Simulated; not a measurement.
{"formula": "C14H8Cu2N6O", "space_group": "C2/c", "property": "vacancy", "of": {"defect": "O vacancy", "charge": 0}, "method": {"name": "r²SCAN+rVV10 supercell, relaxed in a fixed cell", "program": "dft", "known_error": "In 25 pure metals the vacancy's energy was 0.3 eV from the measured one on average and up to 1.1 eV off, and O's in twelve oxides 0.8 eV and up to 1.9; no alloy or metallic compound was checked, and of magnetic compounds only two oxides, whose O vacancies were 0.3 and 0.9 eV too high."}, "notes": ["Only the neutral defect was calculated, though in a crystal with a gap a charged one may cost less.", "The remaining notes are on the crystal's structure and ground state.", "r²SCAN+rVV10 puts Cu's and Ag's filled d levels too high, so such a compound's gap is typically 0.6 to 1.1 eV too narrow, and can close."], "structure": {"cell": {"a": 9.617, "b": 15.542, "c": 9.269, "beta": 108.59}, "sites": [["Cu", "8f", 0.2116, 0.0508, 0.1653], ["C", "8f", 0.0065, 0.2029, 0.4224], ["C", "8f", 0.0482, 0.289, 0.4387], ["C", "8f", 0.0583, 0.3527, 0.1047], ["C", "8f", 0.1155, 0.2908, 0.7831], ["C", "8f", 0.2055, 0.004, 0.4858], ["C", "8f", 0.2043, 0.3282, 0.1619], ["C", "8f", 0.2361, 0.2408, 0.1701], ["O", "4e", 0, 0.7636, 0.25], ["N", "8f", 0.0754, 0.3713, 0.7713], ["N", "8f", 0.1337, 0.1781, 0.1306], ["N", "8f", 0.2067, 0.026, 0.3654], ["H", "8f", 0.0287, 0.4203, 0.0939], ["H", "8f", 0.0862, 0.1511, 0.4526], ["H", "8f", 0.163, 0.3066, 0.4843], ["H", "8f", 0.209, 0.1244, 0.8036]], "relaxed_in": "r²SCAN+rVV10", "starting_structure": "a measured one from the Crystallography Open Database"}, "values": {"formation_energy_with_its_atom_put_in_its_element_eV": null, "element_as": null, "change_of_net_moment_muB": null}, "ground_state": {"method": "r²SCAN+rVV10", "program": "dft", "energy_above_hull_meV_per_atom": 292, "magnetic_order": "none"}, "notes_on_the_results": {"notes": ["Its energy isn't settled. Of the 71 atoms over 5.0 Å away, it moves 2 by more than the 0.5 Å that is allowed. The largest such move is C's 0.53 Å, so the supercell may be too small for it, or the crystal unstable. In a supercell of 124 atoms that repeats every 9.6 Å, the calculation gave 4.66 eV for the vacancy, against O₂ molecules. A lone vacancy's energy in this crystal may be very different, so nothing here counts as a value. A learned potential (PET-OMat) gave DFT its first guess.", "The remaining notes are on the crystal's structure and ground state.", "Its volume ends 5% smaller than in the measured structure from which it began. The calculation leaves out thermal and zero-point expansion."]}, "run_times": {"this_property": ["The learned potential PET-OMat, relaxations of a supercell with a vacancy (123 atoms, 1 defect position): 4.5 min on 16 vCPUs (Intel Xeon).", "r²SCAN+rVV10 relaxation in a fixed cell, 3 runs (9 k-points): from 45 s (124 atoms, 9 steps) to 90 s (123 atoms, 15 steps) on 16 vCPUs, summing to 3.5 min.", "r²SCAN+rVV10 single point, 8 runs: from 12 s (62 atoms, 18 k-points) to 71 s (123 atoms, 9 k-points, spin-polarised) on 16 vCPUs, summing to 5.0 min.", "Together these used 3.5 vCPU-hours.", "Its runs, timed or not, include those on the perfect crystal, but not any shared ones behind its element's energy."]}}